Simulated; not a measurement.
{"formula": "Ti3Ru2Ag", "space_group": "P4/mmm", "property": "plasma frequency and Fermi velocity", "method": {"name": "r²SCAN", "program": "The DFT code and BoltzTraP2 26.3.1", "known_error": "In our tests on 28 metals, its plasma frequencies missed the measured ones by 13% in the median and were mostly too high, most of all in the magnets Fe and FeSn, at 1.7 and 2.6 times the measured."}, "notes": ["BoltzTraP2 interpolated the bands from 3696 irreducible k-points. The sums over the Fermi surface are at 300 K, without spin–orbit coupling. The plasma frequency is Drude's, unscreened. All electrons are taken to have one mean free path λ, which isn't calculated. Correlations that make electrons heavier are left out."], "structure": {"cell": {"a": 3.055, "c": 9.892}, "sites": [["Ti", "1a", 0, 0, 0], ["Ti", "2g", 0, 0, 0.3089], ["Ru", "2h", 0.5, 0.5, 0.1579], ["Ag", "1d", 0.5, 0.5, 0.5]], "relaxed_in": "r²SCAN", "starting_structure": "a calculated one from the Alexandria database"}, "values": {"plasma_frequency_eV": 3.79, "rms_fermi_velocity_1e5_m_per_s": 3.57, "resistivity_times_mean_free_path_1e-16_ohm_m2": 13.3, "lowest_plasma_frequency_eV": 3.17, "highest_plasma_frequency_eV": 4.07, "resistivity_times_mean_free_path_along_best_axis_1e-16_ohm_m2": 11.6, "resistivity_times_mean_free_path_along_worst_axis_1e-16_ohm_m2": 18.9}, "ground_state": {"method": "r²SCAN", "program": "dft", "energy_above_hull_meV_per_atom": 93, "magnetic_order": "none"}, "notes_on_the_results": {"notes": ["The plasma frequency is 4.07 eV in the ab plane and 3.17 along c, with a root mean square of 3.79. On their own k-mesh, these sums have 0.67 states per eV and atom at the Fermi level.", "The resistivity times λ is 11.6 × 10⁻¹⁶ Ω m² in the ab plane and 18.9 along c, with a harmonic mean of 13.3."]}, "run_times": {"this_property": ["r²SCAN single point with band energies, 6 runs (6 atoms, 486 k-points): from 19 s (bands at 90 k-points) to 43 s (bands at 320 k-points) on 4 vCPUs (Intel Xeon), summing to 3.0 min.", "r²SCAN single point with band energies, 5 runs (6 atoms, 486 k-points): from 8 s (bands at 528 k-points) to 16 s (bands at 1,232 k-points) on 16 vCPUs, summing to 58 s.", "BoltzTraP2, band interpolation and Boltzmann transport, 4 runs (6 atoms, 6 bands): from 4 s (90 irreducible k-points) to 15 s (1,360 irreducible k-points) on 4 vCPUs (AMD EPYC), summing to 30 s.", "BoltzTraP2, band interpolation and Boltzmann transport (6 atoms, 6 bands, 3,696 irreducible k-points): 67 s on 32 vCPUs (AMD EPYC).", "Together these used 65 vCPU-minutes."]}}